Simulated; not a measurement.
{"formula": "BaBe2MnF8", "space_group": "C2/m", "property": "effective masses", "method": {"name": "r²SCAN+U without spin–orbit coupling or phonons, as the bare bands' conductivity masses, averaged over each edge's carriers at 300 K", "program": "The DFT code and BoltzTraP2 26.3.1"}, "notes": ["A carrier's mass is the harmonic mean over directions.", "The distance to the next band is the least at one k-point, among the states within 0.1 eV of the edge.", "A density-of-states mass is that of one band with both spins which would hold as many carriers.", "The moments are held in their order, which a real crystal may have lost at 300 K. Another order, even of nearly the same energy, can halve or double a heavy mass.", "Values are capped at 50 mₑ. A heavier mass is only rough, and the interpolation's noise can make it far too light.", "These masses can depend strongly on the U, and with the same U two codes differed by a quarter in one of our tests. Real carriers in such a crystal may hop as small polarons, which are left out.", "Coordinates of k are in the reciprocal axes of the conventional cell.", "The remaining notes are on the crystal's structure and ground state.", "In our tests on five chlorides and bromides, the gap in r²SCAN with a U was up to 1.5 eV too narrow. We have tested no fluoride, whose gap may be several eV too narrow.", "r²SCAN+U can choose the wrong magnetic order, or give one to a crystal that really has none."], "caution": "Some of these results are doubtful; see the notes after them.", "values": {"electron_mass_mₑ": 0.6, "electron_masses_by_direction_mₑ": {"at 20° from the normal to the bc plane": 0.57, "along b": 0.59, "at 20° from c": 0.66}, "electron_density_of_states_mass_mₑ": 0.38, "effective_density_of_conduction_states_at_300_K_per_cm3": 5.8e+18, "conduction_bottom_at": "Γ", "distance_to_the_next_conduction_band_of_its_spin_eV": 1.58, "distance_to_the_conduction_bottom_of_the_other_spin_eV": 0.19, "hole_mass_mₑ": 38, "hole_masses_by_direction_mₑ": {"along b": 14, "normal to the bc plane": "over 50", "along c": "over 50"}, "hole_density_of_states_mass_mₑ": 18, "effective_density_of_valence_states_at_300_K_per_cm3": 1.9e+21, "valence_top_at": "zone-boundary point k = (0.5, 0.5, −0.5)", "distance_to_the_next_valence_band_of_its_spin_eV": 0.32, "distance_to_the_valence_top_of_the_other_spin_eV": 2.68}, "structure": {"cell": {"a": 8.117, "b": 5.319, "c": 7.844, "beta": 94.68}, "sites": [["Ba", "2a", 0, 0, 0], ["Be", "4i", 0.3783, 0, 0.7206], ["Mn", "2c", 0, 0, 0.5], ["F", "4i", 0.2482, 0, 0.5709], ["F", "4i", 0.3139, 0, 0.9035], ["F", "8j", 0.0134, 0.2595, 0.2897]], "relaxed_in": "r²SCAN+U (U = 1.7 eV on Mn)", "starting_structure": "a calculated one from the Alexandria database"}, "ground_state": {"method": "r²SCAN+U", "program": "dft", "energy_above_hull_meV_per_atom": 36, "magnetic_order": "ferromagnetic", "kind_of_order_is_decided_in_this_method": false}, "notes_on_the_results": {"notes": ["Holes, whose edge lies at the zone-boundary point k = (0.5, 0.5, −0.5): 14.0 mₑ along b, 150 normal to the bc plane and 580 along c, with a harmonic mean of 37.6. Their density-of-states mass, that of one band with both spins which would hold as many carriers as all their valleys do, is 17.8 mₑ. At the edge's own wavevector, the next band of its spin lies 0.55 eV lower. Among the states within 0.1 eV of the edge, that vertical distance falls to about 0.32 eV. The other spin's edge lies about 2.68 eV lower.", "The remaining notes are on the crystal's structure and ground state.", "The magnetic order is undecided, since the lowest states are too close to rank with confidence.", "The gap depends on the order: in r²SCAN+U and on the same k-points, another state, with opposed spins and no net moment, has a gap that is 0.12 eV wider."], "on_the_method": {"known_error": "We have no test on magnets or on bands as narrow as its holes', whose masses depend strongly on the functional and the U, and whose real carriers often hop as small polarons."}}, "run_times": {"this_property": ["r²SCAN+U single point with band energies, 5 runs (12 atoms, 240 k-points, spin-polarised): from 12 s (bands at 101 k-points) to 48 s (bands at 320 k-points) on 16 vCPUs, summing to 1.9 min.", "BoltzTraP2, band interpolation and Boltzmann transport (12 atoms, 4 bands, 308 irreducible k-points): 5 s on 4 vCPUs (AMD EPYC).", "Together these used 30 vCPU-minutes."]}}